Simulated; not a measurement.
{"formula": "Ba3ZnTiWO9", "space_group": "P6_3mc", "property": "lattice thermal conductivity", "of": {"temperature_K": 600}, "method": {"name": "the phonons' Boltzmann equation with three-phonon, four-phonon and isotope scattering, and wave-like tunnelling between branches, on forces from r²SCAN", "program": "The DFT code, phono3py 4.13 and FourPhonon 1.3, with our own scripts for the force constants", "known_error": "In our test of r²SCAN near 300 K on 7 crystals with such strongly damped phonons, it was typically a factor of 1.4 from the measured value, and mostly too low."}, "notes": ["The crystal is taken as perfectly ordered, and any mixing of its elements on one kind of site, as in a solid solution, would usually lower the conductivity, and greatly if their masses differ widely.", "The conductivity is a mean over directions, for the perfect lattice as it is at 0 K, whether or not that survives to this temperature.", "The force constants were fitted to the forces in 48 randomly displaced supercells, with Born charges found by perturbation theory with r²SCAN.", "The strongest bonds set the cubic forces' share, which says little of a loosely held atom.", "The carriers' medians are weighted by the heat that each mode carries, and that of the free path needn't be the product of the other two. These medians follow whichever modes still carry the heat, so more scattering can raise them.", "Branches are counted from the lowest at each wavevector.", "The phonons' mesh has 147 wavevectors, and a listed mode's share of the heat is that of all its equivalent wavevectors together. The modes nearest Γ also stand for the longer waves that the mesh misses, so their shares, and those of the lowest frequencies, depend on the mesh. The four-phonon rates are sampled at random, so the lifetime and share of a mode that is scattered mostly that way can be far off.", "Tunnelling between branches is in the conductivity, and is left out of the shares of the heat and of the medians.", "An element's sites are numbered in the order in which the structure lists them.", "Wavevectors q are in the reciprocal axes of the conventional cell.", "The values leave out spin–orbit coupling.", "The remaining notes are on the crystal's structure and ground state.", "In a wide-gap oxide of Ti, V, Nb, Ta, Mo or W, the gap in r²SCAN is typically 0 to 15% below the measured edge of absorption, by our tests."], "caution": "Some of these results are doubtful; see the notes after them.", "values": {"conductivity_W_per_m_K": 1.5, "conductivity_by_axis_W_per_m_K": {"a": 1.5, "b": 1.5, "c": 1.6}, "isotopically_pure_conductivity_W_per_m_K": 1.5, "conductivity_in_100_nm_grains_W_per_m_K": 1.4, "conductivity_by_axis_within_one_100_nm_grain_W_per_m_K": {"a": 1.4, "b": 1.4, "c": 1.5}, "frequency_below_which_heat_is_carried_in_100_nm_grains_cm-1": {"50%": 60, "90%": 294}, "percent_of_heat_by_the_lowest_three_branches_in_100_nm_grains": 43, "lattice_thermal_diffusivity_mm2_per_s": 0.54, "isochoric_heat_capacity_MJ_per_m3_K": 2.81, "heat_carriers": {"median_free_path_nm": 5.8, "median_speed_km_per_s": 2.3, "median_lifetime_ps": 2.7, "percent_of_heat_capacity_that_carries_half_the_heat": 0.85}, "frequency_below_which_heat_is_carried_cm-1": {"50%": 57, "90%": 262}, "percent_of_heat_by_frequency_cm-1": {"0 to 50": 43, "50 to 100": 30, "100 to 150": 6, "150 to 200": 7, "200 to 250": 3, "250 to 300": 2, "300 to 350": 2, "350 to 400": 1, "400 to 450": 1, "over 450": 5}, "percent_of_heat_by_branch": {"1": 14, "2": 19, "3": 12, "4": 5, "5": 15, "6": 1, "7 to 90": 35}, "modes_that_carry_the_most_heat": [{"branch": 3, "at": "q = (1/7, 0, 0)", "equivalent_wavevectors": 6, "frequency_cm-1": 50, "speed_km_per_s": 4.8, "lifetime_ps": 4.0, "percent_of_heat": 8.4}, {"branch": 5, "at": "q = (1/7, 0, 1/3)", "equivalent_wavevectors": 12, "frequency_cm-1": 60, "speed_km_per_s": 4.2, "lifetime_ps": 2.8, "percent_of_heat": 7.4}, {"branch": 2, "at": "q = (1/7, 0, 1/3)", "equivalent_wavevectors": 12, "frequency_cm-1": 39, "speed_km_per_s": 2.9, "lifetime_ps": 5.9, "percent_of_heat": 7.2}, {"branch": 5, "at": "q = (0, 0, 1/3)", "equivalent_wavevectors": 2, "frequency_cm-1": 46, "speed_km_per_s": 5.5, "lifetime_ps": 7.5, "percent_of_heat": 6.4}, {"branch": 1, "at": "q = (1/7, 0, 0)", "equivalent_wavevectors": 6, "frequency_cm-1": 23, "speed_km_per_s": 2.3, "lifetime_ps": 8.0, "percent_of_heat": 3.8}, {"branch": 1, "at": "q = (1/7, 0, 1/3)", "equivalent_wavevectors": 12, "frequency_cm-1": 32, "speed_km_per_s": 2.5, "lifetime_ps": 4.0, "percent_of_heat": 3.7}, {"branch": 2, "at": "q = (1/7, 0, 0)", "equivalent_wavevectors": 6, "frequency_cm-1": 26, "speed_km_per_s": 2.6, "lifetime_ps": 5.2, "percent_of_heat": 3.1}, {"branch": 4, "at": "q = (1/7, 0, 1/3)", "equivalent_wavevectors": 12, "frequency_cm-1": 52, "speed_km_per_s": 2.5, "lifetime_ps": 3.6, "percent_of_heat": 2.4}], "heat_capacity_weighted_anharmonic_linewidth_percent_of_frequency": 6.7, "cubic_forces_at_classical_thermal_displacements_percent_of_harmonic": 22, "four_phonon_percent_of_heat_carrying_phonons_scattering": 15, "tunnelling_percent_of_conductivity": 44}, "structure": {"cell": {"a": 5.81, "c": 14.192}, "sites": [["Ba", "2a", 0, 0, 0], ["Ba", "2b", "1/3", "2/3", 0.1476], ["Ba", "2b", "1/3", "2/3", 0.8382], ["Zn", "2a", 0, 0, 0.2413], ["Ti", "2b", "1/3", "2/3", 0.6022], ["W", "2b", "1/3", "2/3", 0.4017], ["O", "6c", 0.1717, 0.8283, 0.662], ["O", "6c", 0.1741, 0.8259, 0.3329], ["O", "6c", 0.4823, 0.5177, 0.4925]], "relaxed_in": "r²SCAN", "starting_structure": "a calculated one from the Materials Project"}, "ground_state": {"method": "r²SCAN", "program": "dft", "energy_above_hull_meV_per_atom": 9, "magnetic_order": "none"}, "notes_on_the_results": {"notes": ["The conductivity would be 11% higher without four-phonon scattering, and unchanged in the relaxation-time approximation.", "Our own correction for the longest sound waves, which phono3py's mesh samples poorly, gives 9% of the conductivity.", "The grains' walls are taken to scatter every phonon. The conductivity in grains includes 0.67 W/(m K) of tunnelling, which was calculated again with the walls' scattering added to the modes' widths. The values by axis within one grain include tunnelling.", "Tunnelling isn't calculated again for the mean values without four-phonon scattering and with one isotope of each element, but is held at 0.66 W/(m K).", "By the fitted force constants, the lowest optical mode at Γ is 46 cm⁻¹, moving the atoms mostly perpendicular to c, with 52% of its kinetic energy on Ba (24% on Ba1 and 19% on Ba3), 29% on W and 16% on O; and the lowest mode of the waves that double the cell, at A, is 27 cm⁻¹, moving the atoms mostly perpendicular to c, with 50% of its kinetic energy on Ba (17% on Ba1 and 17% on Ba3), 22% on W and 16% on O. Under 40 cm⁻¹ the fit can be off by tens of cm⁻¹, and can hide a weak instability. A mode can be low because its atoms are heavy, so these shares needn't show which atom is held most loosely.", "At 600 K its phonons are strongly damped. Heat then also shifts their frequencies, which is left out, and can change the value by a third or more.", "A separate calculation of its harmonic spectrum, by frozen waves, found no imaginary mode at its own wavevectors."]}, "run_times": {"this_property": ["Drawing of randomly displaced supercells: 3 s on 4 vCPUs (AMD EPYC).", "r²SCAN single point, 52 runs: from 10 s (90 atoms, 3 k-points) to 50 s (150 atoms, 6 k-points) on 16 vCPUs (AMD EPYC), summing to 20 min.", "r²SCAN DFPT permittivity and Born charges with their ground state (30 atoms, 32 k-points, further k-points of its own for the field's response): 34 s on 16 vCPUs (AMD EPYC).", "phono3py and FourPhonon, phonon Boltzmann transport with three-phonon scattering and randomly sampled four-phonon processes, after a fit of force constants to given forces (30 atoms, 147 three-phonon q-points): 5.2 min on 16 vCPUs (AMD EPYC).", "Together these used 6.8 vCPU-hours."]}}